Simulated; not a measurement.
{"formula": "SnS2", "space_group": "P-3m1", "property": "the optical frequencies, with the atoms that move in each", "method": {"name": "lattice dynamics at Γ, starting from the crystal as relaxed in revPBE+D3", "program": "our DFT code", "run_in": "revPBE+D3", "as_run": ["Our DFT code calculated the vibrations at Γ by perturbation theory in revPBE+D3, for the relaxed crystal."], "in_general": "The harmonic frequencies at the zone centre of the primitive cell are calculated in the ground state's own method and magnetic order, for a metal or an insulator. They leave out the longitudinal shift, anharmonicity and the rest of the zone, so they can't show that a crystal is stable. Against 15 or more crystals' measurements, r²SCAN's and HSE06's highest frequency was typically 2 or 3% off, more if soft. Our DFT code gives the force constants, or VASP the forces on displaced atoms, from which our own scripts take them. The scripts impose the crystal's symmetry and the acoustic sum rule, and find the modes."}, "notes": ["Our DFT code calculated the vibrations at Γ by perturbation theory in revPBE+D3, for the relaxed crystal."], "structure": {"cell": {"a": 3.655, "c": 5.62}, "sites": [["Sn", "1a", 0, 0, 0], ["S", "2d", "1/3", "2/3", 0.263]], "relaxed_in": "revPBE+D3", "starting_structure": "a measured one from the Crystallography Open Database"}, "values": {"lowest_optical_vibration_at_Γ_in_cm⁻¹": 206, "highest_vibration_at_Γ_without_the_longitudinal_shift_in_cm⁻¹": 336}, "notes_on_the_results": {"notes": ["Optical vibrations at Γ in cm⁻¹, each with the element that has the largest share of its kinetic energy: 206 (×2, 65% S), 219 (×2, 100% S), 316 (100% S), 336 (65% S). In a polar crystal these are the transverse frequencies.", "Each element's frequency in cm⁻¹, if one of its atoms moved in every primitive cell, all in step, with the other atoms held, as a root mean square over sites and directions: Sn 152 and S 232. That leaves out the forces between an atom and its own copies, the nearest 3.7 Å away, so an atom that moved alone could be far faster. The root mean square of all the frequencies at Γ, with the three acoustic ones as zero, is 209 cm⁻¹."]}, "run_times": {"this_calculation": ["Our DFT code, revPBE+D3 DFPT Γ-point phonons with their ground state (3 atoms, 288 k-points): 8 s on 4 vCPUs (Intel Xeon)."]}}